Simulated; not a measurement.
{"formula": "C11H11BrN2O2", "space_group": "P2_1", "property": "relaxed structure and formation energy", "method": {"name": "r²SCAN+rVV10", "program": "dft", "known_error": "On molecular and organic crystals with hydrogen in our tests, none with a Hubbard U, it put 14 formation energies 0.1 eV per atom below their measured enthalpies, and made volumes 5% too small, on average. Its competing phases and elements may have used any of our builds. Put on one zero, their energies agreed within 0.13 meV per atom in nine of ten, but about one magnetic run in fifty ended in another state."}, "notes": ["The hull is built from a list of measured and predicted phases of these elements, in the same method. Most of those were relaxed by a learned potential and then loosely by DFT, which in a few left the potential's cell as it was.", "The formation energy leaves out zero-point energy, which matters with so much hydrogen, and in our tests those of compounds rich in N–H bonds lay 0.06 to 0.19 eV per atom below their measured enthalpies.", "The cohesive energy is relative to free atoms, and not to free molecules.", "An organic compound can lie far above the hull and still keep, since its bonds change only over high barriers.", "The groups are judged by their atoms' distances, and leave out bonds to metals.", "A label such as C1 counts that element's sites, in the structure's order.", "The formation energy is relative to graphite, H₂ molecules, O₂ molecules, N₂ molecules and solid Br₂.", "Our list of phases has no other structure of this formula, so none was compared.", "In a crystal of molecules, the gap in r²SCAN+rVV10 was typically 35 to 45% narrower than by G₀W₀ in our tests."], "caution": "Some of these results are doubtful; see the notes after them.", "values": {"formation_energy_eV_per_atom": -0.182, "energy_above_hull_meV_per_atom": 245, "cohesive_energy_eV_per_atom": 4.9, "band_gap_eV": 4.18, "gap_is_direct": false, "least_direct_gap_eV": 4.22, "density_g_per_cm3": 1.71, "volume_Å3_per_atom": 10.16, "magnetic_order": "none", "covalent_groups_of_non_metals_per_formula_unit": {"C11H11BrN2O2": 1}, "dimensions_of_bonding": 0, "is_polar": true, "nearest_neighbours_Å": {"H–N": 1.02, "C–H": 1.08, "C–O": 1.22, "C–N": 1.33, "C–C": 1.39, "C–Br": 1.91}, "neighbours": {"C1": "2 C at 1.39 Å (122° apart) and 1 Br at 1.91 Å", "C2, C3, C4 and C5": "1 H at 1.08 to 1.09 Å and 2 C at 1.39 to 1.40 Å (C–C–C 118 to 121°)", "C6": "1 H at 1.09 Å, 1 N at 1.46 Å and 2 C at 1.52 and 1.56 Å", "C7": "2 H at 1.09 Å (111° apart) and 2 C at 1.52 and 1.56 Å (C–C–C 85°)", "C8": "3 C (1 at 1.39, 1 at 1.40 and 1 at 1.51 Å)", "C9 and C10": "1 O at 1.22 to 1.24 Å, 1 N at 1.33 to 1.35 Å (O–C–N 124 to 131°) and 1 C at 1.52 Å", "C11": "2 H at 1.09 Å (108° apart), 1 N at 1.45 Å and 1 C at 1.51 Å (N–C–C 111°)", "H1 and H7": "1 N at 1.02 Å, facing 1 O at 1.80 to 1.87 Å (N–H···O 170 to 172°)", "H2, H3, H4, H5, H6, H8, H9, H10 and H11": "1 C at 1.08 to 1.09 Å", "O1 and O2": "1 C at 1.22 to 1.24 Å", "N1": "2 H at 1.02 Å (119° apart) and 1 C at 1.33 Å", "N2": "3 C (1 at 1.35, 1 at 1.45 and 1 at 1.46 Å)", "Br": "1 C at 1.91 Å"}, "lowest_mixture_of_other_formulas": [{"formula": "C", "share_of_atoms": 0.407}, {"formula": "NH3·H2O", "space_group": "Pbca", "share_of_atoms": 0.259, "formation_energy_eV_per_atom": -0.675}, {"formula": "NH4Br", "space_group": "P-43m", "share_of_atoms": 0.222, "formation_energy_eV_per_atom": -0.6, "structure_is_from": "the Materials Project"}, {"formula": "H2O", "space_group": "R-3", "share_of_atoms": 0.111, "formation_energy_eV_per_atom": -1.067, "structure_is_from": "the Materials Project"}], "energy_above_that_mixture_meV_per_atom": 245}, "structure": {"cell": {"a": 4.878, "b": 11.568, "c": 9.77, "beta": 95.79}, "sites": [["C", "2a", 0.0044, 0.0122, 0.1786], ["C", "2a", 0.102, 0.2007, 0.098], ["C", "2a", 0.1665, 0.1112, 0.1902], ["C", "2a", 0.118, 0.691, 1.0035], ["C", "2a", 0.2137, 0.5, 0.9228], ["C", "2a", 0.2387, 0.5312, 0.3491], ["C", "2a", 0.3092, 0.4068, 0.4038], ["C", "2a", 0.275, 0.5906, 0.0155], ["C", "2a", 0.3563, 0.6219, 0.4511], ["C", "2a", 0.5042, 0.403, 0.2919], ["C", "2a", 0.4958, 0.0769, 0.8699], ["H", "2a", -0.0281, 0.6523, 0.5104], ["H", "2a", 0.0224, 0.5463, 0.313], ["H", "2a", 0.138, 0.3466, 0.3866], ["H", "2a", 0.2249, 0.2787, 0.1061], ["H", "2a", 0.1676, 0.7619, 0.074], ["H", "2a", 0.3381, 0.4221, 0.9289], ["H", "2a", 0.2444, 0.724, 0.6071], ["H", "2a", 0.3358, 0.1188, 0.2703], ["H", "2a", 0.3191, 0.0326, 0.9066], ["H", "2a", 0.4056, 0.4004, 0.5089], ["H", "2a", 0.4265, 0.1612, 0.829], ["O", "2a", 0.394, 0.1425, 0.5363], ["O", "2a", 0.3247, 0.8355, 0.7445], ["N", "2a", 0.1767, 0.6702, 0.5276], ["N", "2a", 0.4182, 0.5072, 0.2411], ["Br", "2a", 0.0798, 0.8904, 0.3085]], "relaxed_in": "r²SCAN+rVV10", "before_relaxation": {"source": "a measured one from the Crystallography Open Database", "space_group": "P2_1", "cell": {"a": 4.753, "b": 12.723, "c": 9.586, "beta": 93.75}, "sites": [["C", "2a", 0.0145, 0, 0.1667], ["C", "2a", 0.0559, 0.1834, 0.1327], ["C", "2a", 0.1494, 0.0949, 0.2015], ["C", "2a", 0.1586, 0.6795, 0.9701], ["C", "2a", 0.1993, 0.4944, 0.9364], ["C", "2a", 0.2431, 0.5593, 0.3575], ["C", "2a", 0.2856, 0.446, 0.4185], ["C", "2a", 0.2877, 0.5845, 0.0071], ["C", "2a", 0.3859, 0.6426, 0.4518], ["C", "2a", 0.474, 0.4276, 0.299], ["C", "2a", 0.483, 0.0781, 0.8764], ["H", "2a", 0.032, 0.6854, 0.529], ["H", "2a", 0.0442, 0.5762, 0.3248], ["H", "2a", 0.1125, 0.4025, 0.4142], ["H", "2a", 0.1412, 0.2491, 0.1565], ["H", "2a", 0.2196, 0.7423, 0.0165], ["H", "2a", 0.2863, 0.4288, 0.959], ["H", "2a", 0.289, 0.7364, 0.599], ["H", "2a", 0.3014, 0.0977, 0.2709], ["H", "2a", 0.3191, 0.04, 0.9101], ["H", "2a", 0.385, 0.4435, 0.5125], ["H", "2a", 0.4206, 0.15, 0.8499], ["O", "2a", 0.3567, 0.1538, 0.544], ["O", "2a", 0.3807, 0.8567, 0.7402], ["N", "2a", 0.218, 0.6962, 0.5287], ["N", "2a", 0.4211, 0.5248, 0.2458], ["Br", "2a", 0.1261, 0.8776, 0.2703]]}}, "measured": ["Measured at 160 K: a = 4.753 Å, b = 12.723 Å, c = 9.586 Å and β = 93.75° (Leng et al., Organic & biomolecular chemistry, 2010; COD 7153454). The relaxed volume is 5.2% smaller. In the measured cell, the relaxed fractional coordinates put the farthest atom 0.80 Å from its measured place."], "notes_on_the_results": {"notes": ["DFT reaches this structure both by itself and after a learned potential has taken the relaxation's first steps. No distortion of lower symmetry was looked for, except any that an order of spins or orbitals brings, so the crystal may be unstable against one.", "The crystal's relaxation moved far from the starting structure.", "Its volume ends 5% smaller and its cell's b ends 9% shorter than in the measured structure from which it began. The calculation leaves out thermal and zero-point expansion.", "The strongest bonds, judged by their lengths, form separate C₁₁H₁₁O₂N₂Br groups, and the shortest contact between those is H–O at 1.80 Å. Between atoms other than H it is O–N at 2.81 Å.", "No moments survive from a start with parallel spins.", "The band gap is indirect, from Γ to the zone-boundary point k = (0, 0, 0.5). The least direct gap lies at Γ. Here k is in the reciprocal axes of the conventional cell."]}, "run_times": {"relaxation_and_ground_state": ["The learned potential PET-MAD, first guess at the structure, which DFT may not use (54 atoms): 38 s on 4 vCPUs (AMD EPYC).", "r²SCAN+rVV10 single point, 2 runs (54 atoms, spin-polarised): 18 s (16 k-points) and 20 s (20 k-points) on 16 vCPUs (AMD EPYC).", "r²SCAN+rVV10 relaxation, 6 runs (54 atoms): from 13 s (20 k-points, 2 steps) to 84 s (16 k-points, 22 steps) on 16 vCPUs (AMD EPYC), summing to 4.3 min.", "r²SCAN+rVV10 single point with band energies, 2 runs (54 atoms, 20 k-points): 12 s (bands at 10 k-points) and 33 s (bands at 72 k-points) on 16 vCPUs (AMD EPYC).", "Together these used 93 vCPU-minutes."]}}